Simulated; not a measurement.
{"formula": "In6S7", "space_group": "P2_1/m", "property": "point defect", "of": {"defect": "S vacancy", "site": ["S", "2e", 0.2381, 0.25, 0.2286]}, "method": {"name": "r²SCAN supercell at one k-point, searched from several starting structures in PBEsol, corrected for its size, and set against HSE06's band edges", "program": "VASP 6.6.1, with our DFT code for the band edges and the permittivity, and pydefect 0.10.1 for the correction", "known_error": "Seven anion vacancies' levels were 0.6 eV from measured ones on average; formation energies were 0.5 eV off for Schottky and Frenkel pairs, nearly all in halides, and a like calculation of neutral oxygen vacancies was 0.8 eV off."}, "caution": "Some of these results are doubtful; see the notes after them.", "values": {"host_band_gap_eV": 0.81, "stable_charges": [2, 0, -2], "further_charges_may_be_stable": true, "transition_levels": [{"charges": "+2/0", "above_valence_band_eV": 0.17, "below_conduction_band_eV": 0.64}, {"charges": "0/-2", "above_valence_band_eV": 0.7, "below_conduction_band_eV": 0.11}], "formation_energy_with_fermi_level_at_valence_band_top_eV": {"+2": 0.95, "+1": 1.53, "0": 1.29, "-2": 2.69}, "formation_energy_with_fermi_level_in_mid_gap_eV": 1.29, "growth_for_these_energies": {"favours_the_defect": "most", "chemical_potentials_from_elements_at_0_K_eV": {"S": -1.01}, "in_equilibrium_with": ["the phases into which the crystal would decompose, in its place", "solid InS (structure by analogy)"]}, "capture_of_a_carrier": {"charge_before": 1, "captures": "hole", "zero_phonon_line_eV": 0.58, "relaxation_energy_eV": 0.57, "mean_phonon_energy_meV": 18, "huang_rhys_factor": 31.6, "classical_barrier_to_nonradiative_capture_eV": 0.0, "emission_peak_if_radiative_eV": null, "emission_width_at_300_K_eV": null}}, "structure": {"cell": {"a": 9.168, "b": 3.906, "c": 17.39, "beta": 101.98}, "sites": [["In", "2e", 0.0239, 0.25, 0.1035], ["In", "2e", 0.0711, 0.25, 0.6238], ["In", "2e", 0.327, 0.25, 0.9689], ["In", "2e", 0.4719, 0.25, 0.7768], ["In", "2e", 0.6442, 0.25, 0.4531], ["In", "2e", 0.8172, 0.25, 0.6875], ["S", "2e", 0.1163, 0.25, 0.8485], ["S", "2e", 0.1671, 0.25, 0.4971], ["S", "2e", 0.2381, 0.25, 0.2286], ["S", "2e", 0.537, 0.25, 0.0894], ["S", "2e", 0.5583, 0.25, 0.5898], ["S", "2e", 0.7511, 0.25, 0.324], ["S", "2e", 0.8313, 0.25, 0.9675]], "relaxed_in": "r²SCAN", "starting_structure": "a measured one from the Crystallography Open Database"}, "ground_state": {"method": "r²SCAN", "program": "our DFT code", "energy_above_hull_meV_per_atom": 23, "magnetic_order": "none"}, "notes_on_the_results": {"notes": ["Charges from +2 to −2 were calculated, in a supercell of 78 atoms whose images lie 10.0 Å apart. There, at one mean-value k-point, away from Γ, VASP relaxed 18 defect structures with PBEsol, and then, with r²SCAN, the best at each charge that the defect held. A relaxation stops, often at its first step in the second functional, once it is predicted to gain under 4 meV more in the first or 8 meV in the second, and that gain is counted. One that runs out of steps may have up to 50 meV left. The size correction (after Kumagai and Oba) uses a static permittivity of 20 to 69 by axis, from our DFT code's perturbation theory with r²SCAN. That functional gives this crystal a direct gap of only 0.46 eV, so the permittivity is a rough one, from a coarse k-mesh that avoids the points of high symmetry. Of three sites it is on the one that is lowest at a charge of 0, by 0.21 and 0.50 eV in PBEsol. Its other charges were started only there, and on another site its levels may differ. Of the seven sites that S has, only three were calculated.", "Aligned by the mean electrostatic potential, HSE06's valence-band top lies 0.22 eV below r²SCAN's, and its conduction-band bottom 0.12 eV above r²SCAN's, whose gap is 0.46 eV with the supercell's settings. Unless it is said below, a deep level stays put while those edges move, so its depth changes by that edge's shift.", "The level (+2/0) takes more than one electron at once (negative U), and there the charge +1 lies 0.41 eV higher. The level (0/−2) is where those two charges cross, but the charge −1 may be stable between them, since its hole might trap itself in so polar a crystal, and no distortion that would trap it was calculated. The charge of 0 may not be stable at all, since the state at a charge of −1 may lie lower.", "At a charge of 0, its 3 nearest In (at first 2.55 to 2.61 Å away) move by up to 0.2 Å outwards and 0.3 Å inwards. At a charge of +2, one In atom nearby moves 1.7 Å towards the site, and then has 2 S at 2.64 to 2.73 Å and 2 In at 2.98 to 3.19 Å. At a charge of −2, its 3 nearest In (at first 2.55 to 2.61 Å away) move by 0.2 to 0.4 Å inwards.", "These energies put the crystal 23 meV per atom above its competing phases of other formulas, which is within the functional's error, so it is taken as level with them, which narrows the chemical potentials' range or fixes them.", "At a charge of +1 the defect can capture a hole from the valence-band top, which frees 0.58 eV. The atoms then move, by 5.7 amu^½ Å in mass-weighted distance, and give 0.57 eV to phonons, so the emission peaks at 0.01 eV. Of that relaxation, 0.13 eV is the correction for the cell's size, mostly for the ions' polarisation beyond it. The motion and its forces are only those within the cell. By the forces that set off that motion, the phonons' mean energy is 18 meV, and so the Huang–Rhys factor is 32. That makes the band 0.24 eV wide at half its height in the cold, and 0.41 eV at 300 K. The two states' parabolas cross 0.00 eV up, which is the classical barrier to capture without light. Any error in HSE06's gap passes into these energies. This capture is at the level (+2/+1), 0.58 eV above the valence-band top and 0.23 eV below the conduction-band bottom. That isn't among the levels above, since the state at a charge of +1 misses being stable by 0.41 eV where it comes nearest. In that state, with one unpaired electron and 43% of the atoms' spin on one In, one In atom nearby moves 1.7 Å towards the site, and then has 2 S at 2.65 to 2.73 Å and 2 In at 2.96 to 3.17 Å. Stiff modes rule the phonons' mean energy, so the Huang–Rhys factor is a lower bound. By these energies so much of what the capture frees goes to phonons that it would hardly give light, so its peak and width are only for information. In our tests in GaN, this method's emission peaks were 0.15 to 0.9 eV too low.", "That near the valence-band top, and at so high a charge, (+2/0) may not lie in the gap at all, given the error of the correction for the cell's size.", "These further numbers aren't settled. A state at a charge of −1 isn't counted, since a carrier might trap itself more deeply. If it is counted, then by r²SCAN's own states, at +2, +1, 0, −1 and −2, the metastable (−1/−2) lies 0.24 eV below the conduction-band bottom. A carrier in a wide orbital is counted from its band edge there, and moves with it from r²SCAN to HSE06. The energy of so spread an electron depends on the cell. At its one k-point, the perfect crystal's lowest empty level lies 0.25 eV above the conduction-band bottom.", "The level (+2/0) lies inside r²SCAN's own valence band, and would leave the gap if it moved with that edge to HSE06's. The level (0/−2) lies inside r²SCAN's own conduction band, and would leave the gap if it moved with that edge to HSE06's. The level (0/−2) lies so near the conduction-band bottom that the charge −2 may not be stable. Only the nearest neighbours are listed, so longer bonds may be left out.", "The remaining notes are on the crystal's structure and ground state.", "In r²SCAN, a gap as narrow as this crystal's is often half the real one, or less."]}, "run_times": {"this_property": ["Our DFT code, r²SCAN single point (26 atoms, 16 k-points): 12 s on 4 vCPUs (AMD EPYC).", "Our DFT code, r²SCAN single point (26 atoms, 72 k-points): 11 s on 16 vCPUs (AMD EPYC).", "Our DFT code, HSE06 single point with band energies (26 atoms, 30 k-points, bands at 2 k-points): 4.8 min on 32 vCPUs (AMD EPYC).", "Our DFT code, r²SCAN single point with band energies (26 atoms, 42 k-points, bands at 4 k-points): 11 s on 16 vCPUs (AMD EPYC).", "Our DFT code, r²SCAN DFPT permittivity and Born charges with their ground state (26 atoms, 18 k-points): 5.8 min on 16 vCPUs (AMD EPYC).", "Our DFT code, r²SCAN DFPT Γ-point phonons with their ground state (26 atoms, 18 k-points): 45 min on 16 vCPUs (AMD EPYC).", "pydefect, finite-size charge corrections, 18 runs: 2 to 4 s each on 4 vCPUs (AMD EPYC), summing to 49 s.", "Its runs, timed or not, include those on the perfect crystal, and any on an element, but not those behind its hull of competing phases."]}}